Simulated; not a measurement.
{"material": "amorphous TiO₂ on InAlAs₂", "family": "amorphous insulators on silicon, germanium and other cubic channels", "design": {"channel": "InAlAs2", "host": "Ti", "guest": null, "share": 0.1, "nitrogen": 0}, "what": "one periodic stack of amorphous TiO₂ and InAlAs₂(001), with two interfaces", "formula": "Al24In24Ti48As40O108", "method": "A stack is periodic, with two abrupt interfaces on InAlAs₂(001), and has no native oxide, interlayer, hydrogen or fixed charge. Both of the channel's faces end in Al and In. The insulator has just enough extra anions to take the electrons of the faces' cut bonds. The channel is an unstrained, ordered cell of eight atoms, and not a random alloy. The insulator was melted and quenched between the faces by the learned potential PET-MAD, with every mass set to 25 u, under restraints that keep the channel whole, its back bonds free of anions, the anions apart and the film unpolarised. Then r²SCAN relaxed it for up to about eight steps at one k-point, with the channel's inner planes held, and lined up the two sides by the potentials at their atoms. The insulator's edges are medians over 6 cells of the glass alone, which PET-MAD quenched and r²SCAN relaxed. They are from PBE0 with 1/ε∞ of exact exchange, in one snapshot of PET-MAD's zero-point and 300 K vibrations. The channel's edges are HSE06's at r²SCAN's lattice, with the valence edge raised as spin–orbit coupling raises r²SCAN's. The code is our DFT code, but for the channel's lattice and spin–orbit shift and the glass's ε∞, which are VASP's.", "check_against_measurements": {"summary": "This method failed its check, against internal photoemission from one group on 12 channels and photoemission from seven groups on silicon. Between channels, a change in the insulator's conduction edge over the channel's valence edge was 0.68 eV off (root mean square), where 0.5 was allowed and predicting no change gives 0.70. A change of insulator was 0.69 eV off for electrons, against 0.64, and 0.87 for holes, against 0.92. Without silica, both were about twice as far off as predicting no change. Against internal photoemission, the conduction edges of insulators other than silica lay 0.5 eV too low on silicon, on average, and 0.5 eV too high on germanium. Barriers for holes were 0.7 eV too high on average, and Al₂O₃'s and HfO₂'s on silicon 0.9 to 2.3 eV too high. Nine of the alloy channels weren't compared, SiGe among them. The channel's gap, which the barrier for electrons subtracts, is unchecked, as are the density, the permittivity and the bonds.", "properties": {}}, "caveats": ["The potential feels no long-range field, and it sets where the ions near the interface end up, and so the interface's dipole. Melting eight pairs again in r²SCAN moved their mean barriers by up to 0.7 eV, and the standard errors leave that out.", "A stack has a gap if r²SCAN gives it over 0.3 eV at its one k-point. The others are averaged in, and the mean is unsound if they are the majority.", "By our own rule, a cell is partly crystallised if its cations' strongest Bragg peak is over half a perfect crystal's. Glassy ones have 0.15 to 0.4 of it, and some lie between.", "The hybrid's gaps of these glasses can miss those of real films by about 2 eV either way. Silica's is 9.9 eV against a measured 8.9 (Afanas'ev and Stesmans, 2000)."], "this_stack": {"electron_barrier_ev": 0.206, "hole_barrier_ev": 3.094, "r2scan_gap_at_one_k_point_ev": 0.891}, "mean_of_all_stacks": {"electron_barrier_ev": 0.323, "hole_barrier_ev": 2.976, "percent_with_a_gap": 100.0}, "partly_crystallised": false, "strongest_bragg_peak_of_the_cations": 0.263, "mean_atom_of_the_channel_faces": {"bonds_to_insulator_anions": 2.25, "bonds_to_insulator_cations": 0.375, "bonds_along_the_face": 0.0, "share_with_under_four_bonds": 0.062}, "largest_force_left_ev_angstrom": 0.042, "quench_ps": 13.8, "structure_from_learned_potential": {"lattice_angstrom": [[11.771, 0.0, 0.0], [0.0, 11.771, 0.0], [0.0, 0.0, 32.571]], "sites_fractional": [["Al", 0.0151, 0.0407, 0.4519], ["In", 0.2449, 0.2263, 0.4488], ["Al", 0.0317, 0.5209, 0.4565], ["In", 0.2795, 0.7792, 0.4375], ["Al", 0.5194, 0.9713, 0.4557], ["In", 0.7103, 0.2186, 0.4448], ["Al", 0.5069, 0.5064, 0.4717], ["In", 0.7416, 0.7324, 0.4541], ["As", 0.1201, 0.3765, 0.4086], ["As", 0.3989, 0.1121, 0.408], ["As", 0.1047, 0.8841, 0.4083], ["As", 0.3994, 0.6202, 0.405], ["As", 0.5992, 0.3837, 0.4107], ["As", 0.8824, 0.1321, 0.4025], ["As", 0.6277, 0.8666, 0.4041], ["As", 0.8929, 0.6216, 0.4099], ["Al", 0.0029, 0.2572, 0.3617], ["In", 0.2515, 0.004, 0.3622], ["Al", 0.9989, 0.7509, 0.3626], ["In", 0.2524, 0.5021, 0.3626], ["Al", 0.4962, 0.2499, 0.3629], ["In", 0.7542, 0.0009, 0.3597], ["Al", 0.5018, 0.7492, 0.3602], ["In", 0.7488, 0.4961, 0.3642], ["As", 0.1142, 0.125, 0.3162], ["As", 0.3858, 0.375, 0.3162], ["As", 0.1142, 0.625, 0.3162], ["As", 0.3858, 0.875, 0.3162], ["As", 0.6142, 0.125, 0.3162], ["As", 0.8858, 0.375, 0.3162], ["As", 0.6142, 0.625, 0.3162], ["As", 0.8858, 0.875, 0.3162], ["Al", 0.0, 0.0, 0.271], ["In", 0.25, 0.25, 0.271], ["Al", 0.0, 0.5, 0.271], ["In", 0.25, 0.75, 0.271], ["Al", 0.5, 0.0, 0.271], ["In", 0.75, 0.25, 0.271], ["Al", 0.5, 0.5, 0.271], ["In", 0.75, 0.75, 0.271], ["As", 0.1142, 0.375, 0.2259], ["As", 0.3858, 0.125, 0.2259], ["As", 0.1142, 0.875, 0.2259], ["As", 0.3858, 0.625, 0.2259], ["As", 0.6142, 0.375, 0.2259], ["As", 0.8858, 0.125, 0.2259], ["As", 0.6142, 0.875, 0.2259], ["As", 0.8858, 0.625, 0.2259], ["Al", 0.0, 0.25, 0.1807], ["In", 0.25, 0.0, 0.1807], ["Al", 0.0, 0.75, 0.1807], ["In", 0.25, 0.5, 0.1807], ["Al", 0.5, 0.25, 0.1807], ["In", 0.75, 0.0, 0.1807], ["Al", 0.5, 0.75, 0.1807], ["In", 0.75, 0.5, 0.1807], ["As", 0.1142, 0.125, 0.1355], ["As", 0.3858, 0.375, 0.1355], ["As", 0.1142, 0.625, 0.1355], ["As", 0.3858, 0.875, 0.1355], ["As", 0.6142, 0.125, 0.1355], ["As", 0.8858, 0.375, 0.1355], ["As", 0.6142, 0.625, 0.1355], ["As", 0.8858, 0.875, 0.1355], ["Al", 0.0003, 0.9988, 0.0924], ["In", 0.2518, 0.251, 0.0888], ["Al", 0.9991, 0.4972, 0.0896], ["In", 0.2416, 0.7583, 0.0914], ["Al", 0.5045, 0.9998, 0.0886], ["In", 0.7498, 0.2481, 0.0885], ["Al", 0.5041, 0.4963, 0.0934], ["In", 0.757, 0.7458, 0.087], ["As", 0.1083, 0.3693, 0.0433], ["As", 0.3995, 0.1335, 0.0426], ["As", 0.0969, 0.8707, 0.0475], ["As", 0.3881, 0.6252, 0.0545], ["As", 0.6121, 0.3784, 0.0451], ["As", 0.8894, 0.1179, 0.0443], ["As", 0.6171, 0.8767, 0.0416], ["As", 0.9076, 0.6293, 0.0423], ["Al", 0.0275, 0.2099, 0.9975], ["In", 0.2426, 0.0036, 0.0145], ["Al", 0.0043, 0.7576, 0.9763], ["In", 0.2479, 0.5143, 0.0092], ["Al", 0.4742, 0.2926, 0.9956], ["In", 0.7841, 0.9712, 0.9973], ["Al", 0.5107, 0.723, 0.0052], ["In", 0.7531, 0.5134, 0.0065], ["O", 0.1262, 0.1169, 0.4686], ["O", 0.709, 0.7429, 0.9119], ["O", 0.9756, 0.9428, 0.6983], ["O", 0.3564, 0.3729, 0.9813], ["O", 0.1927, 0.0354, 0.7314], ["Ti", 0.9693, 0.8522, 0.6484], ["O", 0.2402, 0.1714, 0.5836], ["O", 0.0993, 0.1063, 0.6553], ["O", 0.9338, 0.2507, 0.6604], ["O", 0.3339, 0.9347, 0.7836], ["O", 0.3878, 0.3578, 0.5863], ["O", 0.0986, 0.3651, 0.6155], ["O", 0.1231, 0.1069, 0.9779], ["O", 0.7106, 0.8988, 0.5883], ["O", 0.252, 0.7381, 0.8964], ["O", 0.0947, 0.8949, 0.6209], ["Ti", 0.7212, 0.3526, 0.6104], ["O", 0.7731, 0.52, 0.9403], ["O", 0.5967, 0.0988, 0.4765], ["O", 0.4641, 0.1262, 0.7947], ["O", 0.6222, 0.7537, 0.6492], ["O", 0.867, 0.0043, 0.6374], ["Ti", 0.535, 0.3418, 0.9051], ["O", 0.4109, 0.7631, 0.9699], ["Ti", 0.0281, 0.3019, 0.9116], ["O", 0.007, 0.1004, 0.9015], ["O", 0.7998, 0.6231, 0.677], ["O", 0.0271, 0.8816, 0.9422], ["O", 0.1057, 0.3312, 0.7065], ["Ti", 0.2679, 0.7528, 0.9512], ["O", 0.5957, 0.2771, 0.8595], ["O", 0.6108, 0.6297, 0.9836], ["O", 0.4315, 0.1294, 0.6355], ["O", 0.3079, 0.2174, 0.7324], ["O", 0.7451, 0.0826, 0.5543], ["Ti", 0.1296, 0.0524, 0.6017], ["Ti", 0.2418, 0.3128, 0.6119], ["O", 0.5496, 0.3974, 0.5062], ["O", 0.8978, 0.8821, 0.8713], ["O", 0.0163, 0.5586, 0.6257], ["O", 0.9504, 0.266, 0.9575], ["O", 0.2099, 0.693, 0.6031], ["Ti", 0.97, 0.6454, 0.7272], ["Ti", 0.2112, 0.6273, 0.8613], ["Ti", 0.4151, 0.2094, 0.6871], ["O", 0.2649, 0.2425, 0.6607], ["O", 0.5784, 0.7483, 0.5622], ["Ti", 0.9308, 0.5744, 0.8885], ["O", 0.4542, 0.3541, 0.6788], ["O", 0.9512, 0.4189, 0.89], ["O", 0.1456, 0.6075, 0.4735], ["O", 0.7435, 0.033, 0.8427], ["O", 0.941, 0.6826, 0.9305], ["O", 0.0146, 0.1342, 0.7336], ["O", 0.0981, 0.9668, 0.8075], ["O", 0.2735, 0.9688, 0.59], ["O", 0.3636, 0.4968, 0.4889], ["O", 0.1463, 0.3682, 0.9391], ["O", 0.8407, 0.6322, 0.8487], ["Ti", 0.163, 0.1821, 0.7021], ["Ti", 0.1637, 0.5465, 0.606], ["O", 0.4455, 0.5939, 0.6594], ["O", 0.242, 0.7096, 0.8158], ["Ti", 0.6028, 0.0489, 0.5318], ["O", 0.4939, 0.1689, 0.5479], ["O", 0.9547, 0.1383, 0.831], ["O", 0.585, 0.9084, 0.5042], ["O", 0.1661, 0.8369, 0.7491], ["O", 0.6137, 0.9785, 0.6521], ["Ti", 0.8407, 0.7153, 0.7999], ["Ti", 0.9205, 0.1054, 0.6816], ["O", 0.7089, 0.197, 0.6219], ["Ti", 0.4938, 0.7653, 0.5107], ["O", 0.7988, 0.9822, 0.9297], ["O", 0.592, 0.4325, 0.6184], ["O", 0.3518, 0.7096, 0.5222], ["O", 0.3275, 0.2724, 0.5023], ["O", 0.7521, 0.3734, 0.558], ["O", 0.6369, 0.9757, 0.7479], ["O", 0.8814, 0.7686, 0.6101], ["O", 0.162, 0.3907, 0.7923], ["Ti", 0.8735, 0.3526, 0.5232], ["O", 0.4147, 0.8145, 0.6226], ["Ti", 0.3072, 0.9009, 0.7209], ["Ti", 0.5267, 0.6988, 0.6863], ["Ti", 0.6523, 0.602, 0.9292], ["O", 0.2436, 0.9159, 0.957], ["O", 0.1889, 0.0031, 0.8804], ["Ti", 0.1106, 0.1027, 0.8491], ["O", 0.0616, 0.6138, 0.8635], ["O", 0.3964, 0.0348, 0.7123], ["O", 0.004, 0.7306, 0.6804], ["Ti", 0.3265, 0.1019, 0.7737], ["Ti", 0.0542, 0.4159, 0.7506], ["O", 0.555, 0.4982, 0.9064], ["O", 0.5644, 0.6494, 0.4819], ["O", 0.8566, 0.8153, 0.9809], ["O", 0.4116, 0.8664, 0.4693], ["Ti", 0.2879, 0.419, 0.9282], ["O", 0.1384, 0.255, 0.869], ["Ti", 0.7468, 0.9819, 0.7901], ["O", 0.7709, 0.6066, 0.5831], ["O", 0.2762, 0.4712, 0.6343], ["O", 0.3837, 0.3195, 0.9001], ["O", 0.7391, 0.8259, 0.7987], ["Ti", 0.4465, 0.4533, 0.6365], ["O", 0.1918, 0.5068, 0.5533], ["O", 0.8933, 0.9981, 0.7728], ["Ti", 0.2106, 0.8559, 0.8019], ["O", 0.0806, 0.5759, 0.7535], ["O", 0.7907, 0.7595, 0.5138], ["O", 0.9566, 0.7683, 0.7677], ["Ti", 0.8398, 0.817, 0.9215], ["Ti", 0.5598, 0.8479, 0.6088], ["O", 0.2536, 0.4735, 0.8686], ["O", 0.754, 0.1742, 0.7783], ["Ti", 0.8666, 0.6103, 0.6261], ["Ti", 0.2431, 0.3394, 0.8333], ["Ti", 0.55, 0.9883, 0.7049], ["O", 0.9463, 0.4611, 0.4937], ["O", 0.8243, 0.5995, 0.7599], ["Ti", 0.9823, 0.3919, 0.657], ["O", 0.9614, 0.2558, 0.5496], ["O", 0.5052, 0.9791, 0.5745], ["Ti", 0.2599, 0.8292, 0.6201], ["Ti", 0.259, 0.5836, 0.5111], ["O", 0.2889, 0.5642, 0.9474], ["O", 0.7911, 0.1341, 0.7043], ["O", 0.2505, 0.8445, 0.6755], ["O", 0.592, 0.3215, 0.7669], ["Ti", 0.3908, 0.0893, 0.5866], ["O", 0.8437, 0.4359, 0.6318], ["O", 0.0119, 0.0548, 0.5692], ["Ti", 0.5198, 0.2661, 0.8107], ["O", 0.9495, 0.4813, 0.7057], ["O", 0.4631, 0.8344, 0.7114], ["O", 0.7259, 0.3779, 0.7064], ["Ti", 0.1182, 0.9962, 0.9321], ["O", 0.5625, 0.272, 0.9537], ["Ti", 0.9084, 0.1775, 0.7796], ["Ti", 0.7413, 0.5326, 0.7163], ["Ti", 0.4396, 0.3179, 0.5319], ["O", 0.145, 0.7013, 0.9822], ["Ti", 0.682, 0.2451, 0.73], ["Ti", 0.8976, 0.1139, 0.5331], ["Ti", 0.8633, 0.0265, 0.8791], ["Ti", 0.0427, 0.9608, 0.749], ["O", 0.2296, 0.1607, 0.8114], ["O", 0.5631, 0.161, 0.705], ["O", 0.9208, 0.017, 0.4924], ["O", 0.8194, 0.2301, 0.4948], ["O", 0.3885, 0.3424, 0.8145], ["O", 0.9424, 0.3286, 0.7733], ["Ti", 0.7523, 0.7537, 0.5651], ["O", 0.6071, 0.6058, 0.7211], ["Ti", 0.7283, 0.0425, 0.6174]]}, "structure_after_r2scan": {"lattice_angstrom": [[11.771, 0.0, 0.0], [0.0, 11.771, 0.0], [0.0, 0.0, 32.571]], "sites_fractional": [["Al", 0.0145, 0.034, 0.4518], ["In", 0.2391, 0.2239, 0.4492], ["Al", 0.0197, 0.5126, 0.4568], ["In", 0.2748, 0.7717, 0.4366], ["Al", 0.5137, 0.9645, 0.4554], ["In", 0.7074, 0.2102, 0.4437], ["Al", 0.4942, 0.4997, 0.4699], ["In", 0.7352, 0.726, 0.4533], ["As", 0.1154, 0.3732, 0.4092], ["As", 0.3956, 0.1112, 0.4092], ["As", 0.1026, 0.8782, 0.4084], ["As", 0.3966, 0.6164, 0.4037], ["As", 0.5972, 0.3788, 0.4114], ["As", 0.8819, 0.1285, 0.4032], ["As", 0.6249, 0.8629, 0.4043], ["As", 0.8887, 0.6197, 0.4097], ["Al", 0.0007, 0.2549, 0.3614], ["In", 0.2497, 0.0014, 0.3626], ["Al", 0.9966, 0.748, 0.362], ["In", 0.2484, 0.4981, 0.3624], ["Al", 0.4943, 0.2472, 0.3628], ["In", 0.7522, 0.9981, 0.3598], ["Al", 0.4992, 0.7472, 0.3597], ["In", 0.7461, 0.4936, 0.3641], ["As", 0.1142, 0.125, 0.3162], ["As", 0.3858, 0.375, 0.3162], ["As", 0.1142, 0.625, 0.3162], ["As", 0.3858, 0.875, 0.3162], ["As", 0.6142, 0.125, 0.3162], ["As", 0.8858, 0.375, 0.3162], ["As", 0.6142, 0.625, 0.3162], ["As", 0.8858, 0.875, 0.3162], ["Al", 0.0, 0.0, 0.271], ["In", 0.25, 0.25, 0.271], ["Al", 0.0, 0.5, 0.271], ["In", 0.25, 0.75, 0.271], ["Al", 0.5, 0.0, 0.271], ["In", 0.75, 0.25, 0.271], ["Al", 0.5, 0.5, 0.271], ["In", 0.75, 0.75, 0.271], ["As", 0.1142, 0.375, 0.2259], ["As", 0.3858, 0.125, 0.2259], ["As", 0.1142, 0.875, 0.2259], ["As", 0.3858, 0.625, 0.2259], ["As", 0.6142, 0.375, 0.2259], ["As", 0.8858, 0.125, 0.2259], ["As", 0.6142, 0.875, 0.2259], ["As", 0.8858, 0.625, 0.2259], ["Al", 0.0, 0.25, 0.1807], ["In", 0.25, 0.0, 0.1807], ["Al", 0.0, 0.75, 0.1807], ["In", 0.25, 0.5, 0.1807], ["Al", 0.5, 0.25, 0.1807], ["In", 0.75, 0.0, 0.1807], ["Al", 0.5, 0.75, 0.1807], ["In", 0.75, 0.5, 0.1807], ["As", 0.1142, 0.125, 0.1355], ["As", 0.3858, 0.375, 0.1355], ["As", 0.1142, 0.625, 0.1355], ["As", 0.3858, 0.875, 0.1355], ["As", 0.6142, 0.125, 0.1355], ["As", 0.8858, 0.375, 0.1355], ["As", 0.6142, 0.625, 0.1355], ["As", 0.8858, 0.875, 0.1355], ["Al", 0.9977, 0.0006, 0.0921], ["In", 0.2488, 0.2573, 0.0885], ["Al", 0.9989, 0.499, 0.0895], ["In", 0.2436, 0.7567, 0.0914], ["Al", 0.5012, 0.0027, 0.0886], ["In", 0.7473, 0.2509, 0.0894], ["Al", 0.5002, 0.499, 0.0921], ["In", 0.7529, 0.7501, 0.0875], ["As", 0.1107, 0.3801, 0.0408], ["As", 0.3995, 0.1425, 0.0422], ["As", 0.098, 0.8716, 0.0476], ["As", 0.3824, 0.6234, 0.0505], ["As", 0.6112, 0.3807, 0.044], ["As", 0.8862, 0.1234, 0.0453], ["As", 0.6111, 0.8771, 0.0408], ["As", 0.9067, 0.6353, 0.0425], ["Al", 0.0204, 0.2227, 0.9993], ["In", 0.235, 0.019, 0.0172], ["Al", 0.0048, 0.7623, 0.98], ["In", 0.234, 0.5366, 0.0003], ["Al", 0.473, 0.3, 0.994], ["In", 0.7768, 0.9786, 0.999], ["Al", 0.506, 0.7239, 0.003], ["In", 0.7528, 0.5171, 0.0067], ["O", 0.1251, 0.1099, 0.4691], ["O", 0.7088, 0.7418, 0.911], ["O", 0.9749, 0.9225, 0.6995], ["O", 0.3557, 0.3801, 0.9772], ["O", 0.1894, 0.0119, 0.7321], ["Ti", 0.9643, 0.8337, 0.6501], ["O", 0.2351, 0.1522, 0.5851], ["O", 0.0939, 0.088, 0.6573], ["O", 0.9234, 0.2258, 0.6555], ["O", 0.3272, 0.9099, 0.786], ["O", 0.3835, 0.3379, 0.5884], ["O", 0.0931, 0.3453, 0.6155], ["O", 0.112, 0.1153, 0.9799], ["O", 0.7076, 0.8787, 0.5903], ["O", 0.2529, 0.7552, 0.8976], ["O", 0.0885, 0.8771, 0.6214], ["Ti", 0.7141, 0.3312, 0.6124], ["O", 0.7787, 0.5242, 0.9382], ["O", 0.5955, 0.0892, 0.4766], ["O", 0.4645, 0.1064, 0.7958], ["O", 0.6149, 0.7302, 0.6491], ["O", 0.8571, 0.9864, 0.6417], ["Ti", 0.5361, 0.3417, 0.9032], ["O", 0.4066, 0.7649, 0.9671], ["Ti", 0.0147, 0.2869, 0.9115], ["O", 0.9943, 0.1076, 0.9023], ["O", 0.7963, 0.6032, 0.6791], ["O", 0.0346, 0.8845, 0.9455], ["O", 0.0927, 0.3053, 0.7044], ["Ti", 0.2636, 0.7868, 0.9504], ["O", 0.596, 0.2717, 0.8585], ["O", 0.6086, 0.6302, 0.9816], ["O", 0.4272, 0.1096, 0.637], ["O", 0.3051, 0.1952, 0.7335], ["O", 0.7407, 0.0648, 0.5551], ["Ti", 0.1235, 0.0346, 0.6033], ["Ti", 0.236, 0.293, 0.6131], ["O", 0.5313, 0.3937, 0.5068], ["O", 0.9013, 0.8815, 0.8751], ["O", 0.0092, 0.539, 0.6241], ["O", 0.9383, 0.2713, 0.9589], ["O", 0.2046, 0.6746, 0.6044], ["Ti", 0.9556, 0.6208, 0.7263], ["Ti", 0.2103, 0.6129, 0.8757], ["Ti", 0.4116, 0.189, 0.6882], ["O", 0.2611, 0.2217, 0.6621], ["O", 0.5737, 0.7341, 0.5616], ["Ti", 0.9185, 0.5617, 0.8966], ["O", 0.4504, 0.3333, 0.6799], ["O", 0.9409, 0.4077, 0.8906], ["O", 0.1308, 0.6, 0.4758], ["O", 0.7338, 0.0124, 0.8435], ["O", 0.9345, 0.6871, 0.9354], ["O", 0.0143, 0.1115, 0.7356], ["O", 0.0902, 0.943, 0.8083], ["O", 0.2689, 0.9506, 0.5912], ["O", 0.348, 0.4951, 0.4837], ["O", 0.1433, 0.3391, 0.9372], ["O", 0.8493, 0.6155, 0.8511], ["Ti", 0.162, 0.1619, 0.7041], ["Ti", 0.159, 0.5275, 0.6059], ["O", 0.4349, 0.5758, 0.6578], ["O", 0.2194, 0.6879, 0.8243], ["Ti", 0.5982, 0.0385, 0.5314], ["O", 0.4819, 0.1503, 0.5473], ["O", 0.9447, 0.1194, 0.8286], ["O", 0.5762, 0.8994, 0.5048], ["O", 0.1598, 0.8121, 0.7511], ["O", 0.6075, 0.9567, 0.6538], ["Ti", 0.8309, 0.6837, 0.8003], ["Ti", 0.9209, 0.0883, 0.6826], ["O", 0.6987, 0.1751, 0.6238], ["Ti", 0.4849, 0.756, 0.5097], ["O", 0.7912, 0.9831, 0.9304], ["O", 0.5862, 0.4148, 0.6194], ["O", 0.343, 0.7018, 0.5218], ["O", 0.3167, 0.2704, 0.5044], ["O", 0.7417, 0.3485, 0.5598], ["O", 0.6353, 0.9491, 0.748], ["O", 0.8758, 0.751, 0.6115], ["O", 0.1558, 0.3646, 0.786], ["Ti", 0.8647, 0.3389, 0.5238], ["O", 0.4089, 0.7978, 0.623], ["Ti", 0.2989, 0.8787, 0.7235], ["Ti", 0.5165, 0.678, 0.6856], ["Ti", 0.6519, 0.603, 0.9279], ["O", 0.2484, 0.9439, 0.9571], ["O", 0.1754, 0.006, 0.8821], ["Ti", 0.101, 0.0959, 0.8471], ["O", 0.0645, 0.5981, 0.8818], ["O", 0.3922, 0.0118, 0.7155], ["O", 0.9965, 0.7087, 0.6806], ["Ti", 0.3274, 0.0769, 0.7756], ["Ti", 0.0405, 0.3914, 0.7488], ["O", 0.5583, 0.4988, 0.9032], ["O", 0.5557, 0.6412, 0.4814], ["O", 0.8573, 0.8266, 0.9829], ["O", 0.4068, 0.8585, 0.4685], ["Ti", 0.2816, 0.3974, 0.9254], ["O", 0.1267, 0.2474, 0.8641], ["Ti", 0.7395, 0.9537, 0.7924], ["O", 0.7684, 0.5887, 0.5827], ["O", 0.2696, 0.4506, 0.6348], ["O", 0.3866, 0.3104, 0.8976], ["O", 0.7334, 0.7987, 0.8019], ["Ti", 0.4406, 0.4322, 0.6372], ["O", 0.1902, 0.4906, 0.5537], ["O", 0.8829, 0.9755, 0.7728], ["Ti", 0.2016, 0.8288, 0.8048], ["O", 0.0651, 0.5512, 0.7528], ["O", 0.7843, 0.7468, 0.514], ["O", 0.9419, 0.738, 0.7677], ["Ti", 0.839, 0.8163, 0.9244], ["Ti", 0.5543, 0.8277, 0.6087], ["O", 0.2439, 0.454, 0.864], ["O", 0.7353, 0.1549, 0.7816], ["Ti", 0.8615, 0.5937, 0.6267], ["Ti", 0.235, 0.3273, 0.83], ["Ti", 0.5439, 0.9625, 0.7065], ["O", 0.9315, 0.4481, 0.4925], ["O", 0.8114, 0.5678, 0.7605], ["Ti", 0.9738, 0.3683, 0.6556], ["O", 0.9589, 0.2446, 0.5482], ["O", 0.5056, 0.9645, 0.5766], ["Ti", 0.2537, 0.8111, 0.6215], ["Ti", 0.2487, 0.5754, 0.5107], ["O", 0.2672, 0.5516, 0.9333], ["O", 0.8027, 0.1297, 0.7121], ["O", 0.2442, 0.8266, 0.6767], ["O", 0.5854, 0.3097, 0.7664], ["Ti", 0.3865, 0.0686, 0.5878], ["O", 0.8365, 0.4179, 0.6314], ["O", 0.0036, 0.0441, 0.5724], ["Ti", 0.5174, 0.25, 0.8108], ["O", 0.9412, 0.4564, 0.7034], ["O", 0.4555, 0.8124, 0.712], ["O", 0.715, 0.3561, 0.7034], ["Ti", 0.1094, 0.0086, 0.9342], ["O", 0.5638, 0.2784, 0.9525], ["Ti", 0.8892, 0.1555, 0.7772], ["Ti", 0.729, 0.5086, 0.7157], ["Ti", 0.433, 0.3032, 0.5333], ["O", 0.1504, 0.7039, 0.9798], ["Ti", 0.6734, 0.2259, 0.7311], ["Ti", 0.8922, 0.1021, 0.5334], ["Ti", 0.8539, 0.022, 0.8801], ["Ti", 0.0399, 0.9449, 0.7511], ["O", 0.2245, 0.1385, 0.8103], ["O", 0.5601, 0.1373, 0.7064], ["O", 0.9219, 0.0076, 0.4931], ["O", 0.8111, 0.2157, 0.496], ["O", 0.3841, 0.3206, 0.813], ["O", 0.9259, 0.3064, 0.7705], ["Ti", 0.7464, 0.7359, 0.5651], ["O", 0.5961, 0.5829, 0.7197], ["Ti", 0.7201, 0.0212, 0.6186]]}, "definitions": "The barrier for holes is the channel's valence edge less the insulator's, and that for electrons is the insulator's conduction edge less the channel's. By our own rule, the glass's valence edge passes over one filled level for every 20 anions, which in oxides usually puts it 0.2 to 0.7 eV under the highest, and with nitrogen can put it further. Its conduction edge passes over up to as many empty levels that are spread over fewer than ten atoms.", "run_times": ["r²SCAN and HSE06 on the channel's crystal in our DFT code (8 atoms): 322 s on 16 vCPUs (Intel Xeon).", "melt, quench and vibrations of the glass with PET-MAD, 6 runs (105 atoms): 1,273 to 3,228 s each on 4 vCPUs (AMD EPYC, Intel Xeon).", "r²SCAN relaxation of the glass in our DFT code, 6 runs (105 atoms): 143 to 1,404 s each on 16 vCPUs (AMD EPYC, Intel Xeon).", "levels of the glass in our DFT code, once with HSE06 and twice with dielectric-dependent PBE0, 6 runs (105 atoms): 282 to 732 s each on 16 vCPUs (AMD EPYC).", "melt and quench of the insulator on the channel with PET-MAD, 10 runs (244 atoms): 1,185 to 1,393 s each on 16 vCPUs (AMD EPYC).", "r²SCAN relaxation of the stack in our DFT code, 10 runs (244 atoms): 188 to 841 s each on 16 vCPUs (AMD EPYC, Intel Xeon)."]}